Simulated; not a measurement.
{"series": "Loss of tBu from La(tBu)Z2 as a radical, in the gas", "what_changes": "the ligand Z, which stays", "about": "These values are gathered from the members' own records, and the series may have further members that aren't given here. A pair of members is compared in the methods that have both. The methods disagree on it if two put it in opposite orders, each by more than any stated margin, and it's otherwise too close to tell if one is within that margin. Signs are counted likewise. A percentage is null where the mean size is within the margin. Agreement between methods doesn't show that they're right.", "quantities": [{"quantity": "the reaction's enthalpy at 298 K, in kJ/mol", "methods_and_checks": ["Single points, in Gaussian bases, on PBE0-D3(BJ) structures, with shared vibrational and spin–orbit terms. CCSD(T) is in a triple-zeta basis, with MP2's correction to quadruple zeta. A member may never have been made. The check that follows covers only the members that are marked as within it. On 30 measured transition metals' bond enthalpies (nearly all to F, Cl or methyl, and none of them to Zr or Hf), ωB97M-V is off by a mean of 18 kJ/mol (4.8%), and passes the marks that were set beforehand."], "members": [{"member": "LaCp2(tBu) (Z = Cp)", "note": "CCSD(T) is unsure for LaCp2, whose T1 diagnostic is 0.070.", "ωB97M-V": 239.1, "PBE0-D3(BJ)": 211.7, "r²SCAN-D4": 202.7, "ωB97M(2)": 232.5, "CCSD(T)": 241.1}, {"member": "La(tBu)3 (Z = tBu, tert-butyl)", "note": "The DFT code warned of La(tBu)2 in CCSD(T) (large singles), so that method's value is less sure.", "ωB97M-V": 240.7, "PBE0-D3(BJ)": 220.1, "r²SCAN-D4": 206.1, "ωB97M(2)": 229.8, "CCSD(T)": 230.8}, {"member": "La(tBu)Cl2 (Z = Cl)", "ωB97M-V": 255.4, "PBE0-D3(BJ)": 236.9, "r²SCAN-D4": 226.7, "ωB97M(2)": 248.7, "CCSD(T)": 249.8}], "agreement": {"margin": 4.0, "all methods": {"on_each_member's_sign": {"agree": 3, "disagree": 0}, "on_each_pair's_order": {"agree": 2, "disagree": 1}}, "PBE0-D3(BJ) against ωB97M-V": {"on_each_member's_sign": {"agree": 3, "disagree": 0}, "on_each_pair's_order": {"agree": 2, "disagree": 0, "too_close_to_tell": 1}, "mean_difference": -22.2, "mean_absolute_difference_as_percent_of_the_mean_size": 9.0, "mean_absolute_difference_in_changes_between_members_as_percent_of_their_mean_size": 54.6}, "r²SCAN-D4 against ωB97M-V": {"on_each_member's_sign": {"agree": 3, "disagree": 0}, "on_each_pair's_order": {"agree": 2, "disagree": 0, "too_close_to_tell": 1}, "mean_difference": -33.2, "mean_absolute_difference_as_percent_of_the_mean_size": 13.6, "mean_absolute_difference_in_changes_between_members_as_percent_of_their_mean_size": 47.2}, "ωB97M(2) against ωB97M-V": {"on_each_member's_sign": {"agree": 3, "disagree": 0}, "on_each_pair's_order": {"agree": 2, "disagree": 0, "too_close_to_tell": 1}, "mean_difference": -8.07, "mean_absolute_difference_as_percent_of_the_mean_size": 3.3, "mean_absolute_difference_in_changes_between_members_as_percent_of_their_mean_size": 26.4}, "CCSD(T) against ωB97M-V": {"on_each_member's_sign": {"agree": 3, "disagree": 0}, "on_each_pair's_order": {"agree": 2, "disagree": 0, "too_close_to_tell": 1}, "mean_difference": -4.5, "mean_absolute_difference_as_percent_of_the_mean_size": 2.4, "mean_absolute_difference_in_changes_between_members_as_percent_of_their_mean_size": 73.0}}}, {"quantity": "the length of the bond that breaks, in Å", "methods_and_checks": ["Relaxed in PBE0-D3(BJ), in the DFT code. On 33 measured gas-phase bond lengths, PBE0-D3(BJ) is off by a mean of 0.009 Å (0.5%), and passes the marks that were set beforehand."], "members": [{"member": "LaCp2(tBu) (Z = Cp)", "PBE0-D3(BJ)": 2.483}, {"member": "La(tBu)3 (Z = tBu, tert-butyl)", "PBE0-D3(BJ)": 2.463}, {"member": "La(tBu)Cl2 (Z = Cl)", "PBE0-D3(BJ)": 2.388}]}]}